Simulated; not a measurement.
{"formula": "Y5NiBi2", "space_group": "Pnma", "property": "orbital make-up of the electronic states", "method": {"name": "r²SCAN+rVV10, with Löwdin's projections of the states", "program": "our DFT code", "known_error": "In our tests on 61 crystals, our DFT code and VASP agreed within 0.05 eV on a centre and 1 point on a share nine times in ten, but another choice of orbitals often changes a share by 10 to 60% of itself, and typically moves a centre by 0.1 eV, or by 0.3 for an early metal's d and 0.7 for a metal's p."}, "notes": ["Our DFT code projects the states on free atoms' orbitals, made orthogonal by Löwdin's method, and our own script averages over energy, so counts and shares are approximate.", "A shell's centre is the mean energy of the middle 80% of its filled states, over all its element's atoms, and its marks are the means around their 10% and 90% points. Its count includes its share of the bonds, so a formally empty shell has one too.", "Energies are from the Fermi level, and states are counted down to −12 eV, or −17 for Y 4d, Bi 6s and Bi 6p. A shell may have gaps between its marks, so its centre is a mean and needn't be a level. Weight in a distant band can pull a mark far out, and the centre too.", "Densities of states are of both spins, and are converged to about 5%, except beside narrow peaks and in dips. Those at the Fermi level are averaged over about 0.1 eV, so beside a steep edge they take in its tail.", "The rest of the states lies in shells that aren't named, such as most elements' outer s, or in no orbital, as between the atoms. Most metals' empty p shells aren't projected on, so their neighbours' counts and shares take in part of that weight.", "The d shell of Y is wide enough to take in part of the neighbours' states, so its weight in the filled states and at the Fermi level can be too high.", "These states are calculated without spin–orbit coupling, which would split Bi 6p.", "The remaining notes are on the crystal's structure and ground state.", "r²SCAN+rVV10 can give a metal moments that are too large, or that the real one lacks, and can choose the wrong order."], "values": {"filled_shells": {"Y 4d": {"electrons_per_atom": 2.1, "centre_eV": -1.82, "lower_mark_eV": -5.0, "upper_mark_eV": -0.3}, "Ni 3d": {"electrons_per_atom": 8.8, "centre_eV": -2.14, "lower_mark_eV": -2.4, "upper_mark_eV": -1.8}, "Bi 6s": {"electrons_per_atom": 1.6, "centre_eV": -11.47, "lower_mark_eV": -11.8, "upper_mark_eV": -10.7}, "Bi 6p": {"electrons_per_atom": 3.8, "centre_eV": -3.07, "lower_mark_eV": -4.4, "upper_mark_eV": -1.8}}, "states_at_the_fermi_level_per_eV_per_atom": 0.57, "mean_states_per_eV_per_atom_in_ranges_from_the_fermi_level": {"−1.5 to 0 eV": 0.58, "−0.3 to 0 eV": 0.67, "0 to 0.3 eV": 0.63, "0 to 1.5 eV": 0.84}, "shares_at_the_fermi_level_percent": {"Y 4d": 76, "Ni 3d": 5, "Bi 6p": 4, "the rest": 14}, "states_at_the_fermi_level_per_eV_per_atom_of_its_element": {"Y 4d": 0.69, "Ni 3d": 0.25, "Bi 6s": 0.01, "Bi 6p": 0.086}}, "structure": {"cell": {"a": 12.305, "b": 8.842, "c": 8.058}, "sites": [["Y", "4c", 0.0014, 0.25, 0.0463], ["Y", "4c", 0.1897, 0.25, 0.625], ["Y", "4c", 0.2976, 0.25, 0.1575], ["Y", "8d", 0.0658, 0.538, 0.3218], ["Ni", "4c", 0.0106, 0.25, 0.4265], ["Bi", "8d", 0.1738, 0.0076, 0.9325]], "relaxed_in": "r²SCAN+rVV10", "starting_structure": "a calculated one from the Alexandria database"}, "ground_state": {"method": "r²SCAN+rVV10", "program": "our DFT code", "energy_above_hull_meV_per_atom": 0, "magnetic_order": "ferromagnetic", "kind_of_order_is_decided_in_this_method": false}, "notes_on_the_results": {"notes": ["Within 1.5 eV of the Fermi level the density of states, per eV and atom and averaged over about 0.1 eV, is highest (1.24) at +0.45 eV. It stays above half of that from +0.12 to +1.13 eV. Within 1.5 eV of the Fermi level it is lowest (0.20) at the lower end of that range."]}, "run_times": {"this_property": ["Our DFT code, r²SCAN+rVV10 single point with density of states (32 atoms, 60 k-points, 384-point k-mesh for the density of states, spin-polarised): 11 min on 16 vCPUs (Intel Xeon)."]}}